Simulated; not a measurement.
{"what": "The least recoil energy that knocks Cl off a surface, as in sputtering and in the ion step of plasma atomic layer etching", "surface": "bare amorphous HfO₂, then modified (O replaced by 2 Cl: 1 in the cell, or 0.8 per nm²)", "kick": "It's given to the Cl atom, along the outward normal.", "series": "Other records change the material, its ending, the modifier, its coverage, the kicked atoms or the angle.", "method": "Born–Oppenheimer molecular dynamics in plane-wave PAW DFT, with r²SCAN in VASP, a cutoff of 400 eV and no dipole correction. It has Γ alone, Gaussian smearing of 0.08 eV, whose free energy it follows, and the PAW files Cl, H, Hf_pv and O.", "search": "The kicked atoms are given one common velocity, and the rest start still, at 0 K. Velocity Verlet moves them on VASP's forces, with no thermostat and a time step that keeps each move under about 0.1 Å. As bonds stretch, the electrons are solved again from spin-polarised starts, and a lower state is taken. A trial near the threshold then goes back to about where that state became the lower. The energy that it still gains is added to the outward motion of the kicked atoms and their ligands. A trial ends once the leading atom has turned back, or has come clear, with whatever it carries, by 2.5 Å more than the covalent radii's sum and at least 4 Å, or by 0.8 Å less once it's over the whole slab and pulled by under 0.2 eV/Å. One that does neither in 1.6 ps or 700 steps, or that nears the slab's next image, counts as not leaving. One that is clear counts as leaving if it has energy to spare. That is its kinetic energy along the normal, less the binding that remains and the numerical drift of the total energy, of which a hot molecule, or one with atoms that weren't kicked, is charged only its rise's share. The binding comes from the slab and the fragment calculated apart, each neutral and as it stands. Kicks are tried until one that takes it off and one that doesn't lie within 6%. That assumes that a stronger kick never does less, which can fail where the atom runs into others or can take them with it. Where that seemed likely, a weaker kick was tried too.", "limits": "This is one site and one direction, and counts only the first flight. What leaves is taken to be neutral, and the electrons stay in their lowest state that was found. Their total spin is free to change, which a real flight may be too quick for, and would then cost more. There are no vibrations, which would spread the threshold, and no spin–orbit coupling, which would lower it for a heavy open-shell atom. It isn't the ion energy at which sputtering begins, since an ion passes on only part of its energy, and that has to be turned outwards.", "check_against_measurements": "Three thresholds in r²SCAN were checked against electron-beam damage. A threshold's largest part is the energy to free an atom, which was checked by 24 elements' cohesive energies, without zero-point or spin–orbit terms. In r²SCAN those are a mean of 0.36 eV (6%) off, and the differences between elements 0.51 eV (25%), of which 94% have the right sign. The three thresholds meet the marks that were set beforehand, and those differences miss theirs, of 20%. Neither check has a surface of this sort, so it's unchecked.", "slab": "Hf₂₈Cl₂H₆O₅₈, over 119 Å². The slab was cut from a glass that the learned potential PET-MAD-S 1.6 quenched from the melt, and that r²SCAN+rVV10 relaxed to zero stress. Its lower part is held, and carries three split water molecules. That potential placed the water, and annealed the slab, and r²SCAN+rVV10 then chose among several forms. Of the surface before its modification: This is one patch of 1.2 nm² of one glass, whose sites differ from each other and from other patches'. The modified layer is the lowest, in r²SCAN+rVV10 in our DFT code, of those that learned potentials proposed after 5,182 trial structures. A plasma leaves a layer that is less ordered, and often thicker. Its lattice is r²SCAN+rVV10's, from our DFT code. Its free atoms were relaxed in r²SCAN in VASP, to a largest force of 0.04 eV/Å.", "threshold_in_r²SCAN": {"eV": 6.97, "between_eV": [6.959, 7.342], "found": "where the spare energy vanishes, by interpolation", "the_Cl_leaves_just_above_it_as": "Cl", "ratio_to_the_frozen_removal_energy": 1.21}, "doubts": ["Some of these results are doubtful; see the notes after them."], "the_kicked_atoms": {"about": "In r²SCAN, before the kick. Bonds are judged by distance, up to 1.25 times the covalent radii's sum, but none is counted between a compound's cations, and only one for an H on a non-metal. Bader's charges scatter by about 0.1 e between like atoms.", "kicked_mass_Da": 35.5, "depth_of_the_Cl_under_the_highest_atom_Å": 0.44, "bonds_to_the_rest_Å": {"Cl–Hf": [2.56, 2.64]}, "Bader_charges_e": {"the_kicked_Cl": -0.68, "mean_of_the_atoms_that_hold_it": {"Hf": 2.59}}, "the_slab's_gap_on_these_k_points_eV": 4.4}, "frozen_removal_energy": {"about": "The energy to take the kicked atoms far away with every atom frozen, theirs and the slab's, as single points on the r²SCAN structure. The slab and the free atoms are each neutral, and each the lowest that a few starting spins led to. The other methods start from r²SCAN's electronic states, and only rVV10 has long-range dispersion. Nothing relaxes, so it's more than a desorption energy.", "eV": {"r²SCAN": 5.77, "r²SCAN+rVV10": 5.9, "PBEsol": 5.9, "RPBE": 5.24, "HSE06": 5.67}, "the_methods": "agree that it costs energy", "spread_eV": 0.66, "spread_%_of_r²SCAN's": 11.5, "moments_in_r²SCAN_μB": {"free Cl": 1, "the slab that is left": 1.0}}, "trials_in_r²SCAN": [{"kick_eV": 6.959, "outcome": "Cl comes clear, but would fall back", "after_fs": 104, "steps_calculated": 49, "highest_rise_Å": 4.24, "kinetic_energy_along_the_normal_eV": 1.48, "binding_that_remains_eV": 1.41, "spare_eV": -0.01, "gained_by_changes_of_spin_state_eV": 0.01, "drift_of_the_total_energy_%_of_the_kick": 1.2}, {"kick_eV": 7.342, "outcome": "Cl leaves", "after_fs": 95, "steps_calculated": 48, "highest_rise_Å": 4.19, "kinetic_energy_along_the_normal_eV": 1.91, "binding_that_remains_eV": 1.42, "spare_eV": 0.41, "gained_by_changes_of_spin_state_eV": 0.01, "drift_of_the_total_energy_%_of_the_kick": 1.2}, {"kick_eV": 8.377, "outcome": "Cl leaves", "after_fs": 79, "steps_calculated": 46, "highest_rise_Å": 4.07, "kinetic_energy_along_the_normal_eV": 3.05, "binding_that_remains_eV": 1.43, "spare_eV": 1.54, "gained_by_changes_of_spin_state_eV": 0.01, "drift_of_the_total_energy_%_of_the_kick": 1.0}], "the_slowest_flight_that_left": {"about": "In r²SCAN, after the kick of 7.342 eV. The rise, the kinetic energy and the pull are along the normal, for the centre of mass of the kicked atoms with any ligands that hung on them, less any that have broken away. Their moment is that within the PAW spheres, which hold only part of it.", "columns": ["fs", "rise_Å", "kinetic_energy_eV", "the_cell's_potential_energy_eV", "pull_back_eV_per_Å", "moment_μB"], "rows": [[8.53, 0.53, 6.69, 0.65, 1.97, 0.0], [17.82, 1.07, 5.54, 1.72, 2.14, 0.0], [26.27, 1.51, 4.64, 2.53, 1.86, 0.0], [37.38, 2.04, 3.75, 3.35, 1.5, 0.0], [49.59, 2.56, 3.07, 3.96, 1.15, 0.0], [62.9, 3.08, 2.55, 4.46, 0.85, 0.0], [74.79, 3.51, 2.23, 4.77, 0.63, 0.0], [89.89, 4.02, 1.98, 5.02, 0.41, 0.16]], "hardest_pull_eV_per_Å": 2.19, "at_a_rise_of_Å": 0.89, "as_Cl_comes_clear": {"angle_from_the_normal_deg": 20, "kinetic_energy_of_its_sideways_motion_eV": 0.25, "kinetic_energy_of_the_slab_eV": 0.19, "largest_move_of_an_atom_of_the_slab_Å": 0.36}}, "least_energy_of_a_particle_that_could_give_the_kick": {"about": "By the kinematics of one elastic head-on collision, from the r²SCAN threshold. They hold only for one direct hit from behind the atom, as by an electron that has crossed a thin foil, and aren't thresholds for a plasma's ions.", "an_ion_eV": {"He": 19.1, "Ne": 7.54, "Ar": 7.0, "Kr": 8.34, "Xe": 10.4}, "an_electron_keV": 102.0}, "tests_of_the_method": {"The frozen removal energy in r²SCAN on a shifted 2×2 mesh": {"eV": 5.78, "difference_eV": 0.01, "difference_%": 0.1}}, "structure": {"about": "In Å, with atoms counted from 0.", "cell": [[11.045, 0.0, 0.0], [-0.301, 10.819, 0.0], [0.0, 0.0, 25.6]], "symbols": ["O", "O", "O", "Hf", "Hf", "O", "O", "O", "Hf", "O", "Hf", "Hf", "O", "O", "O", "O", "O", "Hf", "O", "Hf", "Hf", "O", "O", "O", "O", "O", "O", "Hf", "O", "O", "Hf", "O", "Hf", "Hf", "O", "Hf", "O", "O", "O", "Hf", "O", "H", "H", "O", "H", "H", "O", "H", "H", "O", "Hf", "O", "O", "O", "O", "O", "Hf", "Hf", "O", "O", "Hf", "O", "O", "Hf", "O", "O", "O", "O", "Hf", "O", "Hf", "O", "Hf", "O", "O", "O", "Hf", "O", "Hf", "O", "Hf", "Hf", "O", "O", "O", "O", "Hf", "O", "O", "O", "Hf", "O", "Cl", "Cl"], "positions": [[4.261, 1.958, 4.916], [9.528, 8.735, 4.066], [10.165, 4.413, 4.75], [1.026, 4.792, 4.981], [-0.088, 9.996, 4.558], [4.146, 7.474, 2.655], [6.901, 8.256, 4.61], [1.971, 3.436, 3.627], [3.057, 7.979, 4.209], [5.046, 4.194, 6.951], [2.333, 1.742, 4.914], [5.618, 2.347, 6.356], [9.872, 0.572, 5.287], [7.57, 2.533, 5.751], [1.544, 9.102, 3.87], [0.983, 5.385, 6.872], [2.018, 6.307, 4.3], [8.725, 8.243, 5.782], [9.403, 6.454, 6.39], [8.717, 4.309, 6.109], [5.617, 9.168, 6.042], [10.53, 9.066, 6.431], [4.279, 2.08, 8.061], [5.564, 0.263, 6.567], [1.72, 0.124, 5.932], [3.958, 7.954, 6.117], [6.887, 7.56, 6.973], [8.797, 1.012, 6.78], [7.66, 9.826, 6.836], [9.74, 2.813, 7.216], [-0.152, 6.857, 7.828], [7.726, 4.499, 7.956], [0.732, 10.249, 7.7], [0.517, 3.438, 7.92], [1.548, 3.061, 6.13], [6.206, 5.764, 7.69], [1.466, 8.172, 7.661], [6.846, 1.814, 8.203], [5.192, 9.052, 8.168], [3.387, 7.977, 8.179], [6.962, 5.309, 5.578], [6.879, 6.044, 4.958], [6.892, 8.544, 3.691], [1.034, 0.885, 3.479], [0.503, 1.544, 3.021], [2.618, 3.776, 3.006], [4.565, 9.685, 4.312], [4.377, 10.627, 4.22], [3.936, 6.808, 2.0], [4.176, 6.147, 8.299], [4.024, 3.97, 8.753], [9.424, 8.078, 8.837], [9.931, 0.183, 8.288], [10.334, 5.049, 8.616], [5.785, 4.45, 9.599], [2.812, 10.19, 8.565], [5.127, 0.289, 8.653], [7.387, 8.719, 8.738], [0.973, 1.478, 8.358], [3.861, 2.846, 10.591], [7.485, 3.15, 9.602], [-0.052, 3.118, 10.178], [0.492, 6.828, 9.937], [5.079, 4.352, 11.726], [6.792, 6.896, 9.401], [0.477, 9.924, 9.709], [4.434, 0.22, 10.579], [6.661, 10.434, 9.579], [10.75, 1.045, 10.006], [8.425, 4.729, 10.673], [10.415, 5.148, 10.6], [8.746, 1.655, 10.376], [2.27, 10.066, 10.736], [2.054, 4.017, 9.121], [6.352, 2.667, 11.214], [3.059, 8.129, 10.244], [10.291, 8.545, 10.79], [6.284, 5.814, 12.323], [7.618, 6.554, 11.18], [4.518, 3.045, 13.084], [7.693, 10.763, 11.241], [5.054, 1.372, 12.144], [1.565, 1.231, 11.08], [9.713, 10.443, 11.396], [6.688, 0.357, 12.596], [0.995, 4.919, 11.79], [1.952, 3.25, 10.988], [9.611, 6.784, 11.655], [3.443, 5.287, 11.024], [1.039, 8.615, 11.78], [2.11, 6.774, 11.452], [7.946, 8.663, 10.932], [3.343, -0.212, 13.205], [2.991, 6.936, 13.642]], "held_atoms": [0, 1, 2, 3, 4, 5, 6, 7, 8, 9, 10, 11, 12, 13, 14, 15, 16, 17, 18, 19, 20, 21, 22, 23, 24, 25, 26, 27, 28, 29, 30, 31, 32, 33, 34, 35, 36, 37, 38, 39, 40, 41, 42, 43, 44, 45, 46, 47, 48], "kicked_atoms": [92], "direction_of_the_kick": [0, 0, 1], "moves_of_over_0.2_Å_by_the_end_of_the_trial_at_7.342_eV": {"O 66": [-0.11, -0.09, 0.33], "Cl 92": [0.53, 0.55, 4.19]}}, "notes_on_the_results": {"doubts": ["At 6.959 eV much binding remained where the trajectory stopped, 1.41 eV (20% of the kick). That usually means that the fragment still shares charge with the slab, which r²SCAN exaggerates. Any further loss to the slab is neglected.", "At 7.342 eV much binding remained where the trajectory stopped, 1.42 eV (19% of the kick). That usually means that the fragment still shares charge with the slab, which r²SCAN exaggerates. Any further loss to the slab is neglected."]}, "run_times": ["r²SCAN relaxation in VASP (94 atoms): 753 s on 16 vCPUs (Intel Xeon).", "single point in VASP (r²SCAN), 7 runs (93 to 94 atoms): 254 to 1,622 s each on 16 vCPUs (AMD EPYC, Intel Xeon).", "single points of a free atom or molecule in VASP, in several spin states (r²SCAN) (1 atoms): 31 s on 16 vCPUs (AMD EPYC).", "a leg of a r²SCAN trajectory in VASP, 6 runs (94 atoms): 2,966 to 5,349 s each on 16 vCPUs (AMD EPYC, Intel Xeon).", "single points in VASP (r²SCAN, r²SCAN+rVV10, PBEsol, RPBE), 2 runs (93 to 94 atoms): 199 to 1,008 s each on 16 vCPUs (AMD EPYC).", "single points of a free atom or molecule in VASP, in several spin states (r²SCAN, r²SCAN+rVV10, PBEsol, RPBE) (1 atoms): 41 s on 16 vCPUs (AMD EPYC).", "r²SCAN single point in VASP, with Bader's charges by critic2 (94 atoms): 188 s on 16 vCPUs (Intel Xeon).", "single points in VASP (r²SCAN, HSE06), 2 runs (93 to 94 atoms): 1,119 to 1,422 s each on 16 vCPUs (AMD EPYC, Intel Xeon).", "single points of a free atom or molecule in VASP, in several spin states (r²SCAN, HSE06) (1 atoms): 42 s on 16 vCPUs (Intel Xeon)."]}